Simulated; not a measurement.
{"material": "amorphous SiO₂/largely crystalline HfO₂ with an oxide layer of C, at 10.9×10¹⁴ cations/cm²", "family": "thinner and thicker dipole layers between amorphous silica and largely crystalline hafnia", "design": {"dopant": "C", "codopant": null, "share": 50, "cations": 12}, "added_cations_1e14_per_cm2": {"C": 10.88}, "method": "Learned potentials made this structure. NEP89 quenched the two films, and PET-MAD relaxed them, and then, with every mass set to 25 u, melted the middle of the stack at 5000 K, held it at 3200 K for 4.5 ps, cooled it to 1400 K in 9 ps and then to 100 K, and relaxed it. r²SCAN at 500 eV (PAW, Γ point, dipole correction) then relaxed it for up to 12 steps, towards 0.12 eV/Å. Atoms tagged 0 stayed where the potentials put them, and those tagged 2 moved as one body. The undoped stacks' and crystalline oxides' values were calculated beforehand in the DFT code, with the same PAW files. A threshold shift is the vacuum step of a blank, which is the same stack with a layer of HfO₂, less this stack's. In trials with C alone, at eight cations a cell, no chain of bonds joined the silica to the hafnia in 12 of 16 cells. The shift of such a cell is that of two separate faces with the oxide between them, and not of a bonded gate stack. About half of the carbon was free CO₂. The blank's layer has as many cations as this one. What HSE06 adds to the blank is taken from a blank with eight. No cell was tested for whether bonds still join the silica to the hafnia.", "check_against_measurements": "At this dose the method failed its check. With La, Al and Y, mean shifts from the blank were 0.37 V off, where predicting no shift gives 0.29, though the three came out in the measured order. From the stack with no layer, which wasn't the check's zero, they were 0.20 V off. The measured values were interpolated or scaled from other doses, and the other elements and quantities are unchecked at this one. No measured shift was compared for C.", "limits": "There is no silicon channel, gate metal or fixed charge, and the layer was put at the interface by hand. The potentials have no explicit long-range electrostatics. PET-MAD's energies favour large dipoles more than r²SCAN's do, so it probably exaggerates differences between layers. The slab's free faces can set its gap. The melt's height is fixed by an assumed volume for each oxide, which the added thickness mostly repeats.", "note": "This is one small glass. Its step scatters from glass to glass by 0.6 to 1.2 V, depending on the layer, so only the mean of many is a prediction. A state's shares are as the DFT code divides it among the atoms, and another division would give other shares.", "zero_of_the_shifts": "The blank only adds HfO₂ to HfO₂, which should shift nothing, yet its vacuum step lies 0.41 ± 0.05 V from that of the stack with no layer, for an unknown cause. So the zero of these shifts is unsure by about that much, and those from the blank were mostly more negative than the measured ones.", "left_out_of_the_mean_because": "the gap was under 0.2 eV", "r2SCAN": {"vacuum_step_hafnia_less_silica_eV": -3.924, "slab_gap_eV": 0.006, "highest_filled_state_shares": {"O": 0.87, "Si": 0.01, "Hf": 0.11, "C": 0.0}, "lowest_empty_state_shares": {"O": 0.57, "Si": 0.0, "Hf": 0.41, "C": 0.01}, "threshold_shift_V": 2.033, "largest_force_left_eV_per_angstrom": 2.364, "dopants": {"C": {"effective_coordination_number": 1.91, "oxygen_bond_angstrom": 1.162, "share_of_its_oxygens_on_Si": 0.0, "share_of_its_oxygens_on_Hf": 0.17}}, "Si_O_Si_bridges": 47, "oxygens_on_one_Si": 2, "O_O_bonds": 1}, "structure_from_the_learned_potentials": {"cell_angstrom": [10.5, 10.5, 32.0], "elements": "O Si O O O O O O Si Si O O O Si O O O Si O O Si O O O Si Si O Si Si Si Si O O O O O O Si Si O Si O Si O O O O O Si Si O O O Si O O O Si O O Si O Si O O Si Si O O O O O Hf O O O Hf O O O O O O O O O Hf O Hf O O O O O O O Hf O O O O O Hf O Hf O O O Hf O Hf Hf Hf O O O Hf O Hf Hf O O O Hf Hf O Hf O Hf O O Hf O O O Hf O Hf Hf Hf O Hf O O C O O O C C O C C C C O O O O O O O O O C O O O O C O O C C O O O O C O", "tags": "110000110001111101010001101100011000100010010101110001001001010101101000212111222211222212122122111221111212222212121111211221222122111112122111111111111111111111111111111111111111", "positions_angstrom": [[8.503, 5.339, 12.234], [0.759, 1.117, 9.154], [7.84, 9.416, 5.595], [8.157, 5.403, 7.384], [1.144, 0.239, 5.841], [3.814, 4.537, 5.582], [6.339, 6.805, 12.176], [6.458, 0.979, 9.709], [5.002, 1.686, 6.117], [2.759, 5.348, 6.545], [5.724, 2.92, 5.371], [2.659, 3.177, 11.192], [4.074, 9.911, 9.423], [4.208, 9.107, 10.883], [7.581, 6.497, 14.496], [3.97, 7.513, 11.154], [7.448, 3.324, 8.892], [9.82, 5.164, 11.326], [1.737, 1.59, 7.964], [3.212, 9.888, 11.927], [8.158, 5.497, 5.756], [0.932, 2.723, 5.643], [3.029, 6.828, 5.963], [9.364, 4.897, 9.772], [10.087, 8.068, 11.581], [9.995, 9.21, 8.647], [9.723, 8.605, 10.093], [1.127, 2.72, 11.465], [6.322, 9.556, 6.161], [4.019, 7.942, 6.579], [8.679, 4.283, 8.434], [5.498, 5.829, 9.835], [0.186, 6.554, 11.395], [1.177, 5.092, 6.443], [6.14, 9.698, 7.779], [0.122, 8.522, 5.598], [1.234, 1.321, 12.347], [4.744, 5.787, 8.441], [5.435, 4.437, 5.826], [9.903, 0.354, 8.697], [5.085, 6.332, 11.336], [5.652, 0.36, 5.5], [0.051, 3.935, 6.221], [4.413, 4.958, 11.931], [9.838, 3.474, 7.616], [5.023, 3.174, 9.968], [8.956, 8.503, 7.634], [1.515, 0.06, 10.118], [1.651, 10.346, 11.713], [6.126, 2.408, 9.036], [4.578, 7.365, 8.015], [5.369, 8.294, 5.747], [9.338, 4.465, 5.267], [7.792, 6.661, 12.945], [8.583, 6.984, 5.356], [2.973, 9.179, 6.488], [0.407, 2.396, 10.055], [1.333, 9.26, 6.445], [5.412, 1.902, 7.662], [0.25, 3.972, 11.991], [9.041, 8.372, 6.013], [5.878, 9.215, 10.716], [1.845, 1.586, 6.344], [8.752, 7.944, 12.483], [5.596, 4.886, 7.388], [4.215, 3.475, 11.332], [5.722, 10.085, 9.305], [3.397, 1.702, 5.934], [0.658, 9.149, 12.198], [3.217, 5.222, 8.127], [0.969, 8.95, 8.002], [6.674, 5.241, 5.127], [6.518, 7.741, 26.447], [9.502, 7.678, 21.217], [10.474, 6.003, 26.82], [1.49, 5.995, 22.995], [8.287, 9.296, 21.427], [9.388, 2.521, 23.159], [2.416, 9.499, 26.867], [5.221, 9.49, 26.816], [2.735, 4.244, 25.043], [0.015, 4.254, 24.857], [4.125, 9.478, 23.188], [9.086, 0.76, 21.221], [2.417, 5.993, 26.861], [7.99, 0.744, 25.056], [6.516, 0.742, 26.443], [7.662, 9.495, 26.873], [0.378, 4.281, 22.754], [0.021, 0.746, 24.86], [8.224, 3.005, 19.055], [10.467, 2.506, 26.811], [2.74, 0.744, 25.052], [4.103, 2.092, 13.445], [5.271, 7.736, 24.858], [7.993, 7.749, 25.062], [2.843, 9.488, 21.548], [7.012, 4.314, 21.21], [3.315, 2.531, 19.163], [5.264, 4.24, 24.85], [2.41, 2.498, 26.862], [4.214, 7.784, 21.228], [5.354, 0.73, 22.803], [9.383, 9.466, 23.123], [2.848, 2.511, 21.539], [0.023, 7.76, 24.867], [4.172, 6.008, 23.141], [7.987, 4.25, 25.05], [3.855, 5.993, 25.334], [7.658, 2.495, 26.862], [9.105, 5.999, 25.346], [1.267, 4.247, 26.44], [2.935, 6.0, 21.524], [5.27, 0.737, 24.855], [1.407, 9.523, 22.99], [5.22, 5.986, 26.812], [5.556, 7.75, 22.69], [1.641, 0.745, 21.161], [0.361, 7.722, 22.751], [8.149, 5.999, 21.639], [5.216, 2.494, 26.809], [7.853, 9.658, 19.214], [1.758, 7.744, 21.204], [1.273, 7.749, 26.45], [1.267, 0.748, 26.445], [4.898, 4.869, 16.264], [3.856, 9.494, 25.339], [7.663, 5.992, 26.871], [9.1, 2.499, 25.337], [6.647, 2.277, 22.572], [10.472, 9.507, 26.831], [3.851, 2.494, 25.332], [4.121, 2.49, 23.184], [6.648, 9.691, 22.537], [7.01, 7.647, 21.171], [8.298, 2.668, 21.498], [4.169, 0.735, 21.203], [6.513, 4.243, 26.438], [0.241, 0.738, 22.7], [9.109, 9.499, 25.351], [2.741, 7.746, 25.055], [5.556, 4.237, 22.709], [1.399, 2.478, 22.972], [9.431, 6.015, 23.21], [3.003, 9.187, 18.019], [8.918, 7.406, 17.21], [8.201, 5.318, 18.863], [8.165, 1.897, 12.245], [7.964, 1.069, 13.035], [9.805, 7.955, 16.703], [7.775, 0.253, 13.834], [4.332, 2.181, 18.709], [8.207, 4.165, 18.878], [4.493, 5.633, 15.48], [7.47, 3.392, 15.842], [2.89, 9.443, 19.121], [6.796, 2.655, 15.264], [4.208, 4.213, 21.274], [10.179, 0.842, 17.857], [1.279, 4.219, 14.969], [0.53, 4.048, 18.038], [10.167, 2.552, 14.948], [5.598, 7.234, 18.335], [1.791, 1.267, 16.993], [0.727, 1.061, 17.408], [1.086, 6.242, 18.546], [4.045, 6.407, 14.751], [1.754, 4.258, 21.165], [4.919, 2.359, 12.427], [0.815, 5.146, 18.281], [7.418, 10.154, 16.993], [9.503, 4.311, 21.253], [7.638, 9.899, 18.085], [0.472, 3.389, 14.939], [3.828, 5.97, 19.14], [0.206, 8.54, 16.263], [6.678, 6.0, 23.038], [5.343, 1.827, 18.291], [4.725, 6.601, 18.734], [8.144, 4.099, 16.475]]}, "structure_after_r2SCAN": {"cell_angstrom": [10.5, 10.5, 32.0], "elements": "O Si O O O O O O Si Si O O O Si O O O Si O O Si O O O Si Si O Si Si Si Si O O O O O O Si Si O Si O Si O O O O O Si Si O O O Si O O O Si O O Si O Si O O Si Si O O O O O Hf O O O Hf O O O O O O O O O Hf O Hf O O O O O O O Hf O O O O O Hf O Hf O O O Hf O Hf Hf Hf O O O Hf O Hf Hf O O O Hf Hf O Hf O Hf O O Hf O O O Hf O Hf Hf Hf O Hf O O C O O O C C O C C C C O O O O O O O O O C O O O O C O O C C O O O O C O", "tags": "110000110001111101010001101100011000100010010101110001001001010101101000212111222211222212122122111221111212222212121111211221222122111112122111111111111111111111111111111111111111", "positions_angstrom": [[8.571, 5.345, 12.196], [0.762, 1.114, 9.149], [7.84, 9.416, 5.595], [8.157, 5.403, 7.384], [1.144, 0.239, 5.841], [3.814, 4.537, 5.582], [6.401, 6.794, 12.134], [6.485, 0.965, 9.697], [5.002, 1.686, 6.117], [2.759, 5.348, 6.545], [5.724, 2.92, 5.371], [2.698, 3.193, 11.151], [4.09, 9.894, 9.43], [4.242, 9.097, 10.888], [7.647, 6.416, 14.453], [4.011, 7.509, 11.186], [7.448, 3.324, 8.892], [9.883, 5.182, 11.285], [1.737, 1.59, 7.964], [3.241, 9.884, 11.926], [8.158, 5.497, 5.756], [0.932, 2.723, 5.643], [3.029, 6.828, 5.963], [9.397, 4.913, 9.75], [10.116, 8.086, 11.579], [9.995, 9.21, 8.647], [9.721, 8.618, 10.101], [1.176, 2.734, 11.44], [6.322, 9.556, 6.161], [4.019, 7.942, 6.579], [8.679, 4.283, 8.434], [5.502, 5.818, 9.83], [0.228, 6.583, 11.376], [1.177, 5.092, 6.443], [6.14, 9.698, 7.779], [0.122, 8.522, 5.598], [1.294, 1.341, 12.335], [4.744, 5.787, 8.441], [5.435, 4.437, 5.826], [9.903, 0.354, 8.697], [5.124, 6.318, 11.334], [5.652, 0.36, 5.5], [0.051, 3.935, 6.221], [4.465, 4.956, 11.951], [9.838, 3.474, 7.616], [5.064, 3.135, 10.019], [8.956, 8.503, 7.634], [1.529, 0.059, 10.112], [1.686, 10.359, 11.703], [6.135, 2.396, 9.036], [4.578, 7.365, 8.015], [5.369, 8.294, 5.747], [9.338, 4.465, 5.267], [7.834, 6.638, 12.906], [8.583, 6.984, 5.356], [2.973, 9.179, 6.488], [0.422, 2.39, 10.058], [1.333, 9.26, 6.445], [5.412, 1.902, 7.662], [0.325, 4.01, 11.961], [9.041, 8.372, 6.013], [5.905, 9.216, 10.72], [1.845, 1.586, 6.344], [8.794, 7.94, 12.502], [5.596, 4.886, 7.388], [4.253, 3.466, 11.372], [5.738, 10.078, 9.303], [3.397, 1.702, 5.934], [0.682, 9.17, 12.197], [3.217, 5.222, 8.127], [0.969, 8.95, 8.002], [6.674, 5.241, 5.127], [6.516, 8.397, 25.803], [9.423, 8.376, 20.588], [10.472, 6.658, 26.176], [1.429, 6.654, 22.347], [8.175, 10.014, 20.834], [9.369, 3.169, 22.537], [2.414, 10.154, 26.224], [5.219, 10.146, 26.173], [2.732, 4.899, 24.4], [0.013, 4.91, 24.213], [4.102, 10.143, 22.552], [9.166, 1.417, 20.618], [2.415, 6.648, 26.218], [7.988, 1.4, 24.412], [6.514, 1.397, 25.8], [7.66, 10.15, 26.23], [0.312, 4.917, 22.082], [0.019, 1.401, 24.216], [8.004, 3.711, 18.432], [10.464, 3.161, 26.167], [2.738, 1.399, 24.408], [4.135, 2.548, 13.644], [5.269, 8.391, 24.215], [7.991, 8.404, 24.419], [2.832, 10.148, 20.927], [6.944, 4.943, 20.605], [3.172, 3.198, 18.532], [5.262, 4.896, 24.207], [2.408, 3.153, 26.218], [4.166, 8.435, 20.602], [5.424, 1.394, 22.108], [9.364, 10.13, 22.507], [2.837, 3.157, 20.892], [0.021, 8.415, 24.224], [4.126, 6.665, 22.518], [7.985, 4.905, 24.407], [3.853, 6.648, 24.69], [7.656, 3.15, 26.218], [9.103, 6.654, 24.703], [1.265, 4.902, 25.796], [2.875, 6.651, 20.896], [5.268, 1.393, 24.212], [1.384, 10.168, 22.351], [5.218, 6.642, 26.168], [5.527, 8.398, 22.055], [1.641, 1.388, 20.528], [0.3, 8.391, 22.076], [8.095, 6.652, 20.952], [5.213, 3.149, 26.166], [7.701, 10.354, 18.642], [1.709, 8.41, 20.556], [1.27, 8.404, 25.806], [1.265, 1.403, 25.801], [5.538, 5.511, 16.338], [3.854, 10.15, 24.695], [7.66, 6.647, 26.228], [9.098, 3.154, 24.693], [6.647, 3.05, 22.198], [10.47, 10.162, 26.187], [3.849, 3.15, 24.689], [4.097, 3.136, 22.537], [6.632, 10.245, 22.103], [6.946, 8.32, 20.54], [8.18, 3.251, 20.902], [4.17, 1.386, 20.564], [6.51, 4.898, 25.795], [0.229, 1.394, 22.045], [9.107, 10.154, 24.707], [2.739, 8.402, 24.412], [5.519, 4.897, 22.077], [1.377, 3.134, 22.317], [9.383, 6.664, 22.547], [2.946, 9.734, 17.33], [8.66, 8.324, 16.713], [8.096, 6.029, 18.367], [8.383, 2.041, 12.024], [8.204, 1.362, 12.948], [9.541, 8.604, 16.004], [8.042, 0.676, 13.872], [4.104, 2.835, 17.914], [8.062, 4.872, 18.292], [5.245, 6.188, 15.424], [7.964, 4.628, 15.143], [2.917, 10.077, 18.413], [7.313, 3.947, 14.469], [4.159, 4.883, 20.637], [9.876, 1.112, 17.092], [1.267, 4.875, 14.941], [0.473, 4.194, 17.825], [10.459, 2.969, 14.665], [5.413, 8.017, 17.844], [1.596, 1.534, 16.539], [0.478, 1.334, 16.793], [0.8, 6.485, 18.02], [4.749, 6.867, 14.629], [1.706, 4.911, 20.538], [4.861, 2.362, 12.522], [0.642, 5.339, 17.912], [6.889, 10.684, 16.489], [9.424, 4.905, 20.62], [7.305, 10.501, 17.541], [0.609, 3.928, 14.783], [3.639, 6.688, 18.541], [-0.054, 8.927, 15.356], [6.653, 6.656, 22.392], [5.018, 2.473, 17.324], [4.545, 7.35, 18.197], [8.742, 4.853, 16.049]]}, "run_times": ["melt and quench of 2 cells with the learned potential PET-MAD, 64 runs (180 atoms): 2,877 to 6,051 s each on 4 vCPUs (AMD EPYC, Intel Xeon).", "r²SCAN relaxation, 117 runs (180 atoms): 285 to 1,718 s each on 16 vCPUs (AMD EPYC, Intel Xeon).", "HSE06 single point, 3 runs (180 atoms): 545 to 676 s each on 16 vCPUs (AMD EPYC).", "r²SCAN relaxation, 4 runs (180 atoms): 902 to 1,943 s each on 16 vCPUs (AMD EPYC, Intel Xeon)."]}